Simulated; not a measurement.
{"formula": "Sr2MoO5", "space_group": "P1", "property": "Bader charges", "method": {"name": "r²SCAN, with Bader's analysis of the density", "program": "our DFT code", "known_error": "In our tests on over 100 crystals, our DFT code's and VASP's mean charges of an element differed by 0.01 e in the median, and by about 0.3 e at most, in perchlorates, where our DFT code's match a calculation with all the electrons."}, "notes": ["Sites are numbered by element in the order of the structure's list, and are given only where an element's atoms differ by 0.05 e or more.", "A Bader charge is not an oxidation state: in a salt it's usually smaller, and in an alloy it also counts how the atoms share the space.", "Our own script averages the atoms' charges, and gives any maximum of the density on a bond between two like atoms of a non-metal or metalloid to those atoms.", "The remaining notes are on the crystal's structure and ground state.", "The gap in r²SCAN is typically 20 to 30% too narrow, by our tests."], "structure": {"cell": {"a": 4.094, "b": 11.025, "c": 11.653, "alpha": 90.01, "beta": 90.03, "gamma": 90.13}, "sites": [["Sr", "1a", 0, 0, 0], ["Sr", "1a", 0.0018, 0.4998, 0.9296], ["Sr", "1a", 0.0087, 0.0083, 0.6485], ["Sr", "1a", 0.4815, 0.2941, 0.5], ["Sr", "1a", 0.4857, 0.2852, 0.1486], ["Sr", "1a", 0.4863, 0.7937, 0.43], ["Sr", "1a", 0.4991, 0.7855, 0.7813], ["Sr", "1a", 0.9906, 0.5084, 0.2809], ["Mo", "1a", 0.4266, 0.7272, 0.0953], ["Mo", "1a", 0.5748, 0.2271, 0.8344], ["Mo", "1a", 0.9138, 0.0664, 0.3347], ["Mo", "1a", 0.9155, 0.5668, 0.5953], ["O", "1a", 0.001, 0.8996, 0.8266], ["O", "1a", 0.0043, 0.2211, 0.8363], ["O", "1a", 0.4843, 0.0722, 0.3364], ["O", "1a", 0.486, 0.5731, 0.5936], ["O", "1a", 0.4944, 0.3943, 0.3265], ["O", "1a", 0.4941, 0.1672, 0.6947], ["O", "1a", 0.4956, 0.1366, 0.9606], ["O", "1a", 0.5008, 0.8846, 0.0755], ["O", "1a", 0.5019, 0.3845, 0.8539], ["O", "1a", 0.5049, 0.6365, 0.9692], ["O", "1a", 0.5056, 0.6674, 0.235], ["O", "1a", 0.507, 0.8942, 0.6032], ["O", "1a", 0.9861, 0.4092, 0.5759], ["O", "1a", 0.9912, 0.3993, 0.1029], ["O", "1a", 0.9888, 0.9092, 0.3545], ["O", "1a", 0.9917, 0.1572, 0.4608], ["O", "1a", 0.9939, 0.6569, 0.4688], ["O", "1a", 0.9969, 0.7211, 0.0933], ["O", "1a", 0.9951, 0.1265, 0.1951], ["O", "1a", 0.9984, 0.6268, 0.7348]], "relaxed_in": "r²SCAN", "starting_structure": "a calculated one from the Alexandria database"}, "values": {"mean_charges_e": {"Sr": 1.62, "Mo": 2.74, "O": -1.2}, "charges_of_unlike_sites_e": {"O1": -1.5, "O2": -1.08, "O3": -1.08, "O4": -1.08, "O5": -1.5, "O6": -1.13, "O7": -1.17, "O8": -1.11, "O9": -1.11, "O10": -1.16, "O11": -1.13, "O12": -1.5, "O13": -1.11, "O14": -1.5, "O15": -1.11, "O16": -1.17, "O17": -1.17, "O18": -1.08, "O19": -1.13, "O20": -1.13}, "mean_basin_volumes_Å3": {"Sr": 17.6, "Mo": 10.2, "O": 17.2}}, "ground_state": {"method": "r²SCAN", "program": "our DFT code", "energy_above_hull_meV_per_atom": 69, "magnetic_order": "none"}, "run_times": {"this_property": ["Our DFT code, r²SCAN single point with Bader charges (32 atoms, 80 k-points): 35 s on 16 vCPUs (AMD EPYC)."]}}